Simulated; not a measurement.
{"formula": "Y5Al2Sb", "space_group": "I4/mcm", "property": "surface energy and work function", "of": {"face": "(0 0 1)", "terminations": ["Sb, with 2 Y at 1.41 Å beneath it as cut", "2 Y, with YAl2 at 2.00 Å beneath it as cut"]}, "method": {"name": "r²SCAN on a slab", "program": "dft", "known_error": "In our r²SCAN tests on four faces of Fe and Ni, work functions were 0.25 to 1.0 eV too low, and Fe's mean surface energy matched measurement; other magnets' are untested."}, "notes": ["The slab was started in the crystal's magnetic order, and no other was tried at the face.", "The surface stress is rough: in our test on one face of a metal, it went from 0.8 to 1.9 N/m with the mesh and the thickness.", "The cut breaks 18.8 Y–Y (3.45 to 3.85 Å) and 15.7 Y–Sb (3.31 to 3.41 Å) bonds per nm², for the two new faces together.", "The slab's two sides differ, so its energy and stress are their means, and any pair of numbers is in the order of the terminations.", "The slab is bare and stoichiometric. A learned potential (PET-OMat) chose its cut and starting positions, from which r²SCAN relaxed it, with its middle held. A reconstruction may have been missed, and no other thickness was tried.", "The values leave out spin–orbit coupling."], "caution": "The crystal's structure or ground state is in some doubt; see the notes after the results.", "structure": {"cell": {"a": 7.991, "c": 13.643}, "sites": [["Y", "4c", 0, 0, 0], ["Y", "16l", 0.163, 0.663, 0.1463], ["Al", "8h", 0.3738, 0.8738, 0], ["Sb", "4a", 0, 0, 0.25]], "relaxed_in": "r²SCAN", "starting_structure": "a calculated one from the Alexandria database", "slab": {"atoms": 32, "thickness_A": 13.6, "surface_cell": {"a": 7.99, "b": 7.99, "gamma": 90.0}}}, "values": {"mean_surface_energy_J_per_m2": 0.82, "work_function_eV": [4.13, 3.04], "mean_tensile_surface_stress_averaged_over_directions_N_per_m": 1.0, "outer_atoms_move_out_from_slab_middle_A": [{"Sb": -0.26}, {"Y": -0.01}]}, "ground_state": {"method": "r²SCAN", "program": "dft", "energy_above_hull_meV_per_atom": 21, "magnetic_order": "ferromagnetic", "kind_of_order_is_decided_in_this_method": false}, "notes_on_the_results": {"notes": ["Another cut of this face gives 0.81 J/m².", "The remaining notes are on the crystal's structure and ground state.", "The crystal lies 21 meV per atom above another structure of this formula, one from our own calculations in space group Cmcm.", "The magnetic order is undecided, since the lowest states are too close to rank with confidence. DFT often gives a metal weak moments that the real one lacks, so this one's may not be real."]}, "run_times": {"this_property": ["The learned potential PET-OMat, first guess at the structure, which DFT may not use (16 atoms): 6 s on 4 vCPUs (Intel Xeon).", "The learned potential PET-OMat, screening and relaxations of candidate slabs, 3 runs (at most 96 atoms): from 47 s (1 face) to 3.2 min (13 faces) on 16 vCPUs (Intel Xeon), summing to 4.9 min.", "r²SCAN relaxation in a fixed cell, 6 runs (spin-polarised, cell with vacuum): from 96 s (32 atoms, 25 k-points, 5 steps) to 9.5 min (64 atoms, 15 k-points, 6 steps) on 16 vCPUs, summing to 31 min.", "r²SCAN single point, 12 runs (spin-polarised): from 78 s (16 atoms, 490 k-points) to 11 min (64 atoms, 28 k-points, cell with vacuum) on 16 vCPUs, summing to 64 min.", "Together these used 27 vCPU-hours.", "These runs were for 6 cuts of its faces together."]}}